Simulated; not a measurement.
{"formula": "Ca2BN2Cl", "space_group": "R-3m", "property": "effective masses", "method": {"name": "r²SCAN without spin–orbit coupling or phonons, as the bare bands' conductivity masses, averaged over each edge's carriers at 300 K", "program": "The DFT code and BoltzTraP2 26.3.1", "known_error": "We have no test on bands as narrow as its holes', whose masses depend strongly on the functional, and whose real carriers often hop as small polarons, while in our tests the electrons' masses of 12 semiconductors were 8% off HSE06's."}, "notes": ["A carrier's mass is the harmonic mean over directions.", "The distance to the next band is the least at one k-point, among the states within 0.1 eV of the edge.", "Values are capped at 50 mₑ. A heavier mass is only rough, and the interpolation's noise can make it far too light.", "Coordinates of k are in the reciprocal axes of the conventional cell.", "The remaining notes are on the crystal's structure and ground state.", "The gap in r²SCAN is typically 20 to 30% too narrow, by our tests."], "structure": {"cell": {"a": 3.817, "c": 25.041}, "sites": [["Ca", "6c", 0, 0, 0.2477], ["B", "3a", 0, 0, 0], ["N", "6c", 0, 0, 0.0535], ["Cl", "3b", 0, 0, 0.5]], "relaxed_in": "r²SCAN", "starting_structure": "a calculated one from the Open Quantum Materials Database"}, "values": {"electron_mass_mₑ": 0.47, "electron_masses_by_direction_mₑ": {"in the ab plane": 0.43, "along c": 0.58}, "electron_density_of_states_mass_mₑ": 0.46, "effective_density_of_conduction_states_at_300_K_per_cm3": 7.9e+18, "conduction_bottom_at": "Γ", "distance_to_the_next_conduction_band_eV": 1.36, "hole_mass_mₑ": 6.3, "hole_masses_by_direction_mₑ": {"in the ab plane": 4.2, "along c": "over 50"}, "hole_density_of_states_mass_mₑ": 15, "effective_density_of_valence_states_at_300_K_per_cm3": 1.4e+21, "valence_top_at": "zone-boundary point k = (0.5, 0, 0.5)", "distance_to_the_next_valence_band_eV": 0.38}, "ground_state": {"method": "r²SCAN", "program": "dft", "energy_above_hull_meV_per_atom": 0, "magnetic_order": "none"}, "notes_on_the_results": {"notes": ["Holes, whose edge lies at the zone-boundary point k = (0.5, 0, 0.5): 4.21 mₑ in the ab plane and 410 along c, with a harmonic mean of 6.29. Their density-of-states mass, with all bands and valleys, is 14.8 mₑ. At the edge's own wavevector, the next band lies 0.59 eV lower. Among the states within 0.1 eV of the edge, that vertical distance falls to about 0.38 eV."]}, "run_times": {"this_property": ["r²SCAN single point with band energies, 5 runs (6 atoms, 100 k-points): from 8 s (bands at 56 k-points) to 21 s (bands at 320 k-points) on 4 vCPUs (Intel Xeon), summing to 69 s.", "BoltzTraP2, band interpolation and Boltzmann transport (6 atoms, 3 bands, 371 irreducible k-points): 6 s on 4 vCPUs (AMD EPYC).", "Together these used 5.0 vCPU-minutes."]}}